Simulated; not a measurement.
{"film": "amorphous In–Ga–Zn oxide (In:Ga:Zn = 4:2:3)", "defect": "one H in an oxygen vacancy", "method": "Plane-wave PAW DFT in VASP 6.6.1, with the potentials In_d, Ga_d_GW, Zn, O and H, at 450 eV, in a periodic amorphous cell of about 72 metal atoms, made self-consistent at the one k-point (¼, ¼, ¼). Each run begins with a rough one in PBEsol, which in a charged cell gives a BRMIX warning, as it starts from neutral atoms. Every run is a single point at a structure that r²SCAN relaxed in our DFT code, in a cell that a learned potential had quenched. A defect's structure is a minimum from a search about one site. It needn't be the lowest there, nor its charge the stable one. The cell has one defect for about 100 O, and a uniform background cancels any charge. Its O are matched to the perfect film's by the least movement, which also names any vacant site, and a distance from the defect is from the nearest of that site and its H. r²SCAN and LAK are meta-GGAs, and HSE06 is a screened hybrid. A quadrupole coupling, as NMR sees it, is C_Q = eQV_zz/h, where V_zz is the largest principal value in size of the electric field gradient at the nucleus, with the atoms at rest and no spin. η is that tensor's asymmetry, from 0 to 1, and near 1 the sign of C_Q means little. Q is 2.85783 for ²H, −25.58 for ¹⁷O, 772 for ¹¹⁵In, 107 for ⁷¹Ga and 122 for ⁶⁷Zn, in mb (Pyykkö, Mol. Phys. 116, 1328, 2018), the last good to 8%. The cores are frozen, so their polarisation is left out. The atoms described are any H, any hydroxyl's O, the nearest metal to any H on metal and, where electrons are trapped, the nearby metal or pair of metals whose spheres gain most s electrons in r²SCAN. Beside an H, those must also match the metals that hold the electrons in our DFT code. If that leaves no O or no metal, the most changed one is added, which is that within 4 Å whose 1s level the defect moves most, up or down. In, Ga and Zn count as bonded to O within 2.65, 2.35 and 2.5 Å, and to H within 2.45, 2.2 and 2.25, and H to O within 1.3.", "film's_making": "The film is modelled by 6 cubic, periodic and stoichiometric cells of 168 atoms, with no surface and no hydrogen of their own. A learned potential cooled each from a melt, at 10 K/ps from 1,900 to 700 K, at no pressure. 2 more of this film's cells were dropped for beginning to crystallise. r²SCAN relaxed the cells to zero pressure, though a cube keeps a shear stress of about 1 GPa, and aged them: it put a vacancy (neutral, and +2) or a proton at each O, or a hydride beside each metal atom, relaxed, undid that and relaxed again, and kept any form that was over 0.04 eV lower with no O–O or metal–metal bond. A wider search can still find lower ones. A sputtered or ALD film isn't made so, and its structure may differ.", "known_errors": "Against PySCF's r²SCAN with all electrons in 11 small molecules, the gradients at In, Ga and Zn were on average 10 to 12% too small with the usual potentials, and 2 to 4% with semicore ones, which free the next s and p shells. With either they were about 4% too small at O, and 3% too large at H. In four cells of amorphous InGaZnO₄, semicore potentials raised In's by 10%, Ga's by 9% and Zn's by 4%. No value here is corrected for that. In five defects' cells with the usual potentials, a cutoff of 600 eV or four k-points moved an element's in r²SCAN by under 1% on average. No larger cell was tried, and no second code has repeated a film.", "lab_check": "Against seven measured couplings of Zn, Ga and O in crystalline oxides and hydroxides, r²SCAN's median miss was 20%, which misses our bar of 15%, LAK's 20% and HSE06's 18%. r²SCAN's were 20 to 26% too small at three Ga, 43% at the one Zn, and up to 17% too large at three O. With semicore potentials, which we tried afterwards, its median miss was 18%. We found none at In or H, or in a film.", "series": "Quadrupole couplings: single H atoms in oxygen vacancies in amorphous In–Ga–Zn oxide (In:Ga:Zn = 4:2:3)", "cell": {"name": "cell 1, site 120", "atoms_with_no_defect": "In32 Ga16 Zn24 O96", "side_Å": 12.83, "film's_density_g/cm³": 6.04}, "charge": "+1", "hydrogen_is": "H on metal", "metals_about_the_vacant_site_in_the_perfect_film": "InGaZn", "atoms_within_4_Å_of_the_defect_or_described_below,_by_their_numbers_in_this_cell,_xyz_in_Å": "the vacant site: 0.31 0.39 0.06; H 167: 0.00 0.00 0.00; Ga 44: -0.34 -1.06 -1.12; Zn 57: 0.05 2.00 1.24; In 26: 0.49 1.67 -1.67; O 108: 0.69 0.67 2.46; O 119: 1.43 2.66 -0.04; O 82: -1.31 2.33 -0.68; O 106: -0.41 0.11 -2.70; O 93: 2.58 0.61 -1.45; O 89: 1.07 -2.08 -1.63; O 123: -1.75 -2.18 -0.92; O 135: -0.31 -2.31 1.93; O 163: -2.56 0.68 1.61; Ga 45: -2.81 1.45 -0.07; In 0: 3.26 1.62 0.37; In 13: 2.85 -1.52 -0.72; O 116: -3.25 0.22 -1.37; O 139: 3.67 -0.36 1.05; O 79: -1.08 3.24 2.06; In 30: 2.69 0.17 3.04; In 15: -1.95 -3.21 0.98", "about_this_form": ["The film doesn't go back once this defect is undone, so its changes include a lasting rearrangement."], "nuclei": [{"nucleus": "²H of atom 167", "is": "an H on metal", "neighbours_(and_how_many_O_each_metal_has)": "Ga at 1.58 Å (3 O), In at 2.41 Å (5 O); nearest O at 2.64 and 2.73 Å", "C_Q_MHz": {"r²SCAN": 0.072, "LAK": 0.075, "HSE06": 0.073}, "η": {"r²SCAN": 0.09, "LAK": 0.08, "HSE06": 0.09}}, {"nucleus": "¹⁷O of atom 93", "is": "the most changed O within 4 Å", "neighbours_(and_how_many_O_each_metal_has)": "In at 2.19 Å (5 O), In at 2.20 Å (5 O), In at 2.27 Å (5 O), In at 2.35 Å (5 O)", "from_the_defect_Å": 2.73, "in_the_perfect_film": "In at 2.09 Å (5 O), In at 2.11 Å (5 O), In at 2.12 Å (5 O)", "moved_from_there_Å": 0.61, "in_the_perfect_film_in_r²SCAN": {"C_Q_MHz": -4.11, "η": 0.96}, "C_Q_MHz": {"r²SCAN": 2.46, "LAK": 2.4, "HSE06": 2.53}, "η": {"r²SCAN": 0.63, "LAK": 0.64, "HSE06": 0.64}}, {"nucleus": "⁷¹Ga of atom 44", "is": "the nearest metal to an H on metal", "neighbours": "O at 1.81, 1.81 and 1.97 Å; H at 1.58 Å; nearest metal In at 2.91 Å", "from_the_defect_Å": 1.58, "in_the_perfect_film": "O at 1.80, 1.81, 1.84 and 1.92 Å; nearest metal In at 2.92 Å", "moved_from_there_Å": 0.95, "in_the_perfect_film_in_r²SCAN": {"C_Q_MHz": 20.3, "η": 0.76}, "C_Q_MHz": {"r²SCAN": 27.0, "LAK": 27.1, "HSE06": 28.0}, "η": {"r²SCAN": 0.49, "LAK": 0.48, "HSE06": 0.48}}], "other_atoms_within_4_Å": {"columns": "the atom (and its neighbours), its distance from the defect in Å, C_Q in MHz in the perfect film in r²SCAN, the same here in r²SCAN, LAK and HSE06, and η here in r²SCAN", "rows": ["Zn 57 (4 O) 2.01 30.0 36.0 36.9 36.6 0.40", "In 26 (5 O and 1 H, was 5 O) 2.16 -218 -213 -212 -224 0.47", "O 108 (InGaZn, was InGa2Zn) 2.45 -2.29 4.80 4.50 4.97 0.27", "O 119 (In3Zn, was In3) 2.54 4.37 -1.98 -1.92 -2.00 0.78", "O 82 (In2GaZn, was In2Ga) 2.63 4.57 4.24 4.04 4.44 0.35", "O 106 (In2GaZn, was In2Zn) 2.73 3.00 3.48 3.30 3.62 0.63", "O 89 (In2Ga) 2.85 5.09 5.35 4.96 5.61 0.38", "O 123 (InGa2) 2.95 -4.77 4.75 4.52 4.91 0.59", "O 135 (In2Ga, was In2Ga2) 3.03 2.84 4.65 4.35 4.80 0.48", "O 163 (GaZn2, was GaZn3) 3.10 3.61 4.57 4.28 4.69 0.63", "Ga 45 (4 O) 3.16 -8.4 -6.3 -6.2 -6.2 0.32", "In 0 (5 O) 3.21 270 -152 -151 -161 0.87", "In 13 (5 O) 3.27 191 -208 -204 -220 0.87", "O 116 (InGaZn) 3.54 5.57 5.22 4.87 5.43 0.55", "O 139 (In4) 3.58 1.87 1.87 1.73 2.02 0.22", "O 79 (Zn4) 3.75 -2.55 1.61 1.47 1.68 0.79", "In 30 (6 O) 3.82 139 156 155 163 0.37", "In 15 (5 O, was 6 O) 3.88 -212 113 112 118 0.41"]}, "run_times": ["r²SCAN ground state, with core levels and field gradients, in VASP, 2 runs (168 atoms): 425 to 505 s each on 16 vCPUs (AMD EPYC, Intel Xeon).", "LAK ground state, with core levels and field gradients, in VASP (168 atoms): 493 s on 16 vCPUs (AMD EPYC).", "HSE06 ground state, with core levels and field gradients, in VASP (168 atoms): 4,588 s on 16 vCPUs (Intel Xeon)."]}